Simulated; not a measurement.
{"formula": "Cr5RhIr6", "space_group": "Immm", "property": "plasma frequency and Fermi velocity", "method": {"name": "r²SCAN", "program": "The DFT code and BoltzTraP2 26.3.1", "known_error": "In our tests on 28 metals, its plasma frequencies missed the measured ones by 13% in the median and were mostly too high, most of all in the magnets Fe and FeSn, at 1.7 and 2.6 times the measured."}, "notes": ["BoltzTraP2 interpolated the bands from 14472 irreducible k-points. The sums over the Fermi surface are at 300 K, without spin–orbit coupling. The plasma frequency is Drude's, unscreened. All electrons are taken to have one mean free path λ, which isn't calculated. Correlations that make electrons heavier are left out.", "These are the figures of the magnetic order that is given, and can change much with that order.", "The remaining notes are on the crystal's structure and ground state.", "r²SCAN puts the magnetic metals Cr, Fe and Co too low in energy beside many of their compounds, so one that has been made can seem unstable, most of all where that element is among its competing phases.", "r²SCAN can give a metal moments that are too large, or that the real one lacks, and can choose the wrong order.", "r²SCAN's large moments on Cr made several metals' volumes over 5% too large in our tests."], "values": {"plasma_frequency_eV": 3.65, "rms_fermi_velocity_1e5_m_per_s": 2.94, "resistivity_times_mean_free_path_1e-16_ohm_m2": 12.2, "lowest_plasma_frequency_eV": 3.12, "highest_plasma_frequency_eV": 4.41, "resistivity_times_mean_free_path_along_best_axis_1e-16_ohm_m2": 8.49, "resistivity_times_mean_free_path_along_worst_axis_1e-16_ohm_m2": 15.8}, "structure": {"cell": {"a": 3.815, "b": 7.501, "c": 11.449}, "sites": [["Cr", "2a", 0, 0, 0], ["Cr", "4i", 0, 0, 0.3354], ["Cr", "4j", 0.5, 0, 0.1642], ["Rh", "2d", 0.5, 0, 0.5], ["Ir", "4h", 0, 0.252, 0.5], ["Ir", "8l", 0, 0.2497, 0.1666]], "relaxed_in": "r²SCAN", "starting_structure": "a calculated one from the Alexandria database"}, "ground_state": {"method": "r²SCAN", "program": "dft", "energy_above_hull_meV_per_atom": 3, "magnetic_order": "antiferromagnetic"}, "notes_on_the_results": {"notes": ["The plasma frequency is 4.41 eV along a, 3.30 along c and 3.12 along b, with a root mean square of 3.65. On their own k-mesh, these sums have 0.81 states per eV and atom at the Fermi level.", "The resistivity times λ is 8.49 × 10⁻¹⁶ Ω m² along a, 15.2 along c and 15.8 along b, with a harmonic mean of 12.2."]}, "run_times": {"this_property": ["r²SCAN single point with band energies, 105 runs (24 atoms, 270 k-points, spin-polarised): from 38 s (bands at 50 k-points) to 7.1 min (bands at 254 k-points) on 16 vCPUs, summing to 3.8 h.", "BoltzTraP2, band interpolation and Boltzmann transport, 5 runs (24 atoms, 46 bands): from 5 s (50 irreducible k-points) to 63 s (1,998 irreducible k-points) on 4 vCPUs, summing to 1.7 min.", "BoltzTraP2, band interpolation and Boltzmann transport, 2 runs (24 atoms, 46 bands): 79 s (5,229 irreducible k-points) and 16 min (14,472 irreducible k-points) on 32 vCPUs.", "Together these used 70 vCPU-hours."]}}